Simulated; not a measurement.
{"subject": "Diffusion of one W adatom on Au(111) under 3% of biaxial compression", "series": ["Adatoms on Au(111) under 3% of biaxial compression, in which the adatom changes", "W adatoms on Au(111), under strain, in which the biaxial strain changes"], "substrate": "The cell has Au₆₄ and one adatom, in 11.25 × 11.25 Å at 60°, and is 22.6 Å high. It was cut from the fcc crystal (a = 4.101 Å in r²SCAN+rVV10), with close-packed rows along x, and its lowest 32 atoms are held. The clean slab was relaxed in each semilocal method, also from one random shake, which found nothing lower by over 0.02 eV. No other reconstruction was tried, whatever the real face does.", "method": {"r²SCAN+rVV10": "Plane-wave PAW in the DFT code, with a cutoff of 450 eV (the middle of a smooth one), 3 × 3 k-points centred on Γ, Gaussian smearing of 0.15 eV extrapolated to zero, and a dipole correction. Spin is collinear, with a free moment. Each site and saddle is converged to 0.03 eV/Å on DFT's own forces, and each saddle's DFT curvature along its path is negative or nearly zero, unless a doubt says otherwise. Forces had an SCF tolerance of 1e-6 eV an atom, which is looser than the default. Each energy had the default, and the program's search for lower electronic states.", "PBEsol": "Converged in the same way at its own lattice constant (-0.4%), with a cutoff of 420 eV. Its points began at r²SCAN+rVV10's, and it had no search of its own for other sites or paths.", "RPBE": "Converged in the same way at its own lattice constant (+2.4%), with a cutoff of 420 eV. Its points began at r²SCAN+rVV10's, and it had no search of its own for other sites or paths.", "search": "The learned potential PET-MAD-S v1.6.0 and then PET-OMat-S v1.0.0, corrected to this case's 36 r²SCAN+rVV10 points, proposed the structures. From 6 unlike places it found 3 sites and traced 4 paths between sites, and 6 exchanges with one surface atom, of which DFT followed the lowest if it came within about 0.6 eV of the hops. Every energy here is DFT's, but which sites a saddle joins, and the stability of each point in other directions, rest on that corrected potential.", "left_out": "The energies have no zero-point or thermal part, and no spin–orbit coupling. The cell is neutral, and the surface has no defects but those named."}, "known_errors": ["No measurement on a strained, capped, alloyed or partly covered metal was compared. Against 87 measured barriers on flat faces, mostly of metals, r²SCAN+rVV10's median error is 26% (0.08 eV), more often too high than too low, which misses our mark of 20%. Between cases that share an adatom or a substrate and differ by over 0.1 eV, it has the right order in 169 of 186 pairs, with a mean error of 47% of the mean difference. The measurements have errors too, and those of different laboratories sometimes differ severalfold. On the 67 that all three have, the median errors are 25% in r²SCAN+rVV10, 26% in PBEsol and 19% in RPBE.", "Against 26 measured adsorption energies of metal atoms, nearly all on metals, r²SCAN+rVV10's median error is 26% (0.53 eV; always guessing the measured median gives 15%), and it binds too strongly in 21. That misses our mark of 10%.", "A harder search from other starts, begun on another potential, was made for 24 random cases of this sort. It changed none of 31 barriers by over 0.03 eV, and 2 more had a value in only one of the searches. Rearranged structures are only met by chance, and it met one over 0.1 eV below the usual search's lowest in 1 of those cases. In one its lowest site was 1.6 eV (20%) higher.", "In 15 random cases on flat metals, two more layers with a finer k-mesh and more vacuum changed barriers by a mean of 0.01 eV (2% of their mean size) and at most 0.03 eV, and adsorption energies by a mean of 0.04 eV (1% or less of their mean size) and at most 0.14 eV. In 1 case the larger cell gave no barrier. In one more the two cells' lowest sites were unlike structures, 2.8 eV apart.", "In 11 random cases on flat metals, a wider cell changed barriers by a mean of 0.01 eV (3% of their mean size) and at most 0.07 eV, and adsorption energies by a mean of 0.04 eV (1% of their mean size) and at most 0.11 eV. In one more the two cells' lowest sites were unlike structures, 1.1 eV apart."], "meanings": "An adsorption energy is from the clean slab and the free atom, and is negative where the atom binds. A barrier for hopping is the highest saddle on the lowest route that was found from the adatom's lowest site to a copy of it, less that site's energy. A structure counts as rearranged, and not as a site, if an atom of the slab has left its place, or if the adatom lies over 2 Å below where it would touch the slab from above (by covalent radii). In an exchange the adatom takes a surface atom's place, and that atom becomes the adatom. Its barrier also counts from the lowest site.", "doubts": ["Some of these results are doubtful; see the notes after them."], "energies_eV": {"barrier for hopping, in the easiest direction": {"r²SCAN+rVV10": 0.064, "PBEsol": 0.093, "RPBE": 0.131}, "barrier for exchange with a surface atom": {"r²SCAN+rVV10": 0.33, "PBEsol": 0.32}, "adsorption energy": {"r²SCAN+rVV10": -3.13, "PBEsol": -3.536, "RPBE": -2.689}, "energy after an exchange, from the adatom's lowest site": {"r²SCAN+rVV10": -2.579}, "adsorption energy in the rearranged structure": {"r²SCAN+rVV10": -5.214}}, "not_found": ["The barrier for exchange with a surface atom isn't given in RPBE, as it repeated only the leading method's exchange, though another is lower in it."], "agreement_between_methods": ["The barrier for hopping spans 0.067 eV among these 3 methods, or 70% of their mean size.", "The adsorption energy spans 0.847 eV among these 3 methods, or 27% of their mean size.", "Of the easiest hop and exchange, the easiest hop is lower in r²SCAN+rVV10 and PBEsol.", "They agree on the sign of each energy that more than one of them gives."], "rates_per_second": {"about": "At 25, 100, 250 and 400 °C, for crossing one copy of that saddle from the site that its barrier counts from, by transition-state theory with no tunnelling or recrossing. Every method takes r²SCAN+rVV10's prefactors, which treat the adatom alone, on a held slab, as a quantum harmonic oscillator. The prefactors haven't been checked against measurements, and an error of 0.1 eV in a barrier changes a rate 49-fold at 25 °C and 5.6-fold at 400 °C.", "hopping, in the easiest direction": {"prefactor": "1.8e12, 1.8e12, 1.8e12, 1.8e12 (from vibrations of 1.5, 2.4 and 3.5 THz at the site, and 2.0 and 3.4 THz across the saddle)", "note": "The barrier is under 3 kT from 25 °C in r²SCAN+rVV10, and from 100 °C in PBEsol, and from 250 °C in RPBE. The motion is then no longer by separate hops, and the rate is only a scale.", "r²SCAN+rVV10": "1.5e11, 2.5e11, 4.4e11, 6.0e11", "PBEsol": "4.9e10, 1.0e11, 2.3e11, 3.6e11", "RPBE": "1.1e10, 3.1e10, 9.9e10, 1.9e11", "fastest_over_slowest": "14, 8, 4.4, 3.2"}, "exchange with a surface atom": {"prefactor": "1.8e12, 1.8e12, 1.8e12, 1.8e12 (assumed to be that for hopping in the easiest direction, so these rates may be tenfold off or more)", "r²SCAN+rVV10": "4.8e6, 6.3e7, 1.2e9, 6.1e9", "PBEsol": "7.1e6, 8.7e7, 1.5e9, 7.3e9", "fastest_over_slowest": "1.5, 1.4, 1.2, 1.2"}}, "routes_in_r²SCAN+rVV10": {"barrier for hopping, in the easiest direction": "Routes of this height span the whole plane. On the corrected potential one of them has 4 moves, of 0.8, 0.8, 0.8 and 0.8 Å, and advances by (2.8, 0.0) Å.", "barrier for exchange with a surface atom": "On the corrected potential the Au atom that is pushed out ends 2.3 Å from where the adatom was."}, "sites_and_saddles_in_r²SCAN+rVV10": {"lowest site": {"place": "a bridge", "nearest_neighbours_A": "1 Au at 2.60, 1 Au at 2.61, 1 Au at 2.82, 1 Au at 2.87", "height_over_the_clean_slab's_outermost_atom_A": 1.92, "most_displaced_atom_of_the_slab": "Au, by 0.36 Å", "adatom's_Bader_charge_e": 0.71, "adatom's_Hirshfeld_moment_muB": 3.54, "cell's_moment_muB": 3.09, "change_in_the_work_function_eV": -0.6, "atoms_around_the_adatom_A": "W 0.00 0.00 0.00; Au 0.83 -1.32 -2.09; Au -0.73 1.38 -2.09; Au -2.01 -1.16 -1.60; Au 2.09 1.21 -1.56; Au -0.68 -3.67 -1.89; Au -3.52 1.25 -1.89"}, "saddle of the hop": {"energy_over_the_lowest_site_eV": 0.064, "place": "0.2 Å from an hcp hollow (above an atom of the second layer)", "nearest_neighbours_A": "1 Au at 2.63, 1 Au at 2.64, 1 Au at 2.69", "height_over_the_clean_slab's_outermost_atom_A": 2.01, "most_displaced_atom_of_the_slab": "Au, by 0.11 Å", "adatom's_Bader_charge_e": 0.66, "adatom's_Hirshfeld_moment_muB": 3.74, "cell's_moment_muB": 3.09, "change_in_the_work_function_eV": -0.65, "adatom's_rough_share_of_the_motion_along_the_path": 0.61, "atoms_around_the_adatom_A": "W 0.00 0.00 0.00; Au -1.30 0.97 -2.08; Au 0.20 -1.63 -2.06; Au 1.63 0.93 -1.92; Au -2.62 -1.53 -1.92; Au 0.19 3.36 -1.96; Au 3.02 -1.54 -1.97"}, "saddle of the exchange": {"energy_over_the_lowest_site_eV": 0.33, "nearest_neighbours_A": "1 Au at 2.47, 2 Au at 2.56", "height_over_the_clean_slab's_outermost_atom_A": 1.78, "most_displaced_atom_of_the_slab": "Au, by 1.79 Å, with its neighbours 1 W at 2.47, 1 Au at 2.68, 1 Au at 2.69 Å", "adatom's_Bader_charge_e": 0.91, "adatom's_Hirshfeld_moment_muB": 2.88, "cell's_moment_muB": 2.77, "change_in_the_work_function_eV": -0.4, "adatom's_rough_share_of_the_motion_along_the_path": 0.35, "atoms_around_the_adatom_A": "W 0.00 0.00 0.00; Au -2.13 -1.23 -0.24; Au 0.09 1.74 -1.88; Au 1.55 -0.80 -1.88; Au -2.68 1.54 -1.64; Au 0.00 -3.11 -1.66; Au 2.93 1.69 -1.76"}, "end of the exchange": {"energy_over_the_lowest_site_eV": -2.579, "nearest_neighbours_A": "1 Au at 2.54, 2 Au at 2.72, 3 Au at 2.76, 2 Au at 2.78, 2 Au at 2.89", "height_over_the_clean_slab's_outermost_atom_A": -0.29, "most_displaced_atom_of_the_slab": "Au, by 2.26 Å, with its neighbours 1 W at 2.54 Å", "place": "in the place of the atom that it pushed out", "adatom's_Bader_charge_e": 1.28, "adatom's_Hirshfeld_moment_muB": 0.44, "cell's_moment_muB": 0.55, "change_in_the_work_function_eV": -0.16, "atoms_around_the_adatom_A": "W 0.00 0.00 0.00; Au 0.89 -0.53 2.32; Au -1.32 2.35 0.38; Au -2.70 -0.04 0.38; Au -1.38 -0.85 -2.24; Au 0.04 1.61 -2.24; Au 1.44 -0.83 -2.21; Au 1.44 2.34 0.42; Au -1.31 -2.42 0.42; Au 2.87 -0.03 0.33; Au 1.46 -2.47 0.33; Au -2.78 1.60 -2.24; Au 2.86 1.61 -2.23; Au 0.04 -3.29 -2.23"}, "other site 1": {"energy_over_the_lowest_site_eV": 0.014, "place": "an fcc hollow (above no atom of the second layer)", "nearest_neighbours_A": "2 Au at 2.64, 1 Au at 2.65", "height_over_the_clean_slab's_outermost_atom_A": 2.0, "most_displaced_atom_of_the_slab": "Au, by 0.09 Å", "adatom's_Bader_charge_e": 0.67, "adatom's_Hirshfeld_moment_muB": 3.7, "cell's_moment_muB": 3.09, "change_in_the_work_function_eV": -0.66, "atoms_around_the_adatom_A": "W 0.00 0.00 0.00; Au 1.47 -0.86 -2.02; Au -0.01 1.71 -2.02; Au -1.49 -0.86 -2.01; Au 2.81 1.63 -1.95; Au -0.01 -3.27 -1.96; Au -2.84 1.63 -1.96"}, "rearranged structure": {"energy_over_the_lowest_site_eV": -2.084, "nearest_neighbours_A": "3 Au at 2.73, 1 Au at 2.74, 1 Au at 2.75, 1 Au at 2.76, 2 Au at 2.78, 1 Au at 2.79", "height_over_the_clean_slab's_outermost_atom_A": -0.32, "most_displaced_atom_of_the_slab": "Au, by 2.82 Å, with its neighbours 1 Au at 2.66, 1 Au at 2.69, 1 Au at 2.74 Å", "adatom's_Bader_charge_e": 1.22, "adatom's_Hirshfeld_moment_muB": 0.0, "change_in_the_work_function_eV": -0.22, "atoms_around_the_adatom_A": "W 0.00 0.00 0.00; Au 1.40 -0.77 -2.21; Au -1.42 -0.77 -2.20; Au -1.32 2.31 0.62; Au -0.02 1.68 -2.16; Au 1.36 -2.35 0.45; Au -1.37 -2.36 0.45; Au -2.74 0.00 0.45; Au 2.74 0.00 0.47; Au 1.41 2.37 0.41; Au -0.01 -3.22 -2.21; Au -2.83 1.68 -2.17; Au 2.82 1.67 -2.21"}}, "clean_surface": {"work_function_eV": {"r²SCAN+rVV10": 5.29, "PBEsol": 5.27, "RPBE": 5.06}, "top_layer's_d_band_centre_from_the_Fermi_level_eV": {"r²SCAN+rVV10": {"Au": -3.7}}}, "free_atom": {"moment_muB": {"r²SCAN+rVV10": 6.0, "PBEsol": 6.0, "RPBE": 6.0}, "note": "Each is that method's lowest state, while the real atom has 4 unpaired electrons (by ASE's table)."}, "notes_on_the_results": {"doubts": ["r²SCAN+rVV10 converged on a lower minimum than the one given, which the search's last paths don't include, so it may have missed a lower site.", "The search met a structure in which the atom has gone beneath the surface, or displaced or reacted with its atoms, and which is 2.08 eV lower in r²SCAN+rVV10. So any barriers are those of a metastable adatom, and the barrier to that structure, which wasn't calculated, may be lower."]}, "run_times": ["r²SCAN+rVV10 relaxation of a bulk metal in the DFT code (1 atoms): 8 s on 8 vCPUs (AMD EPYC).", "r²SCAN+rVV10 relaxation of a clean slab (64 atoms): 347 s on 16 vCPUs (AMD EPYC).", "search for sites and paths on the learned potential PET-MAD-S v1.6.0 (65 atoms): 973 s on 8 vCPUs (AMD EPYC).", "r²SCAN+rVV10 single points that steer the search in the DFT code, 10 runs (65 atoms): 103 to 411 s each on 16 vCPUs (AMD EPYC, Intel Xeon).", "search for sites and paths on the learned potential PET-OMat-S v1.0.0, corrected to the DFT points so far, 5 runs (65 atoms): 294 to 500 s each on 8 vCPUs (AMD EPYC).", "r²SCAN+rVV10 points that settle a minimum, and its search for lower states, in the DFT code, 7 runs (65 atoms): 280 to 1,285 s each on 16 vCPUs (AMD EPYC, Intel Xeon).", "r²SCAN+rVV10 points that settle a saddle, and its search for lower states, in the DFT code, 3 runs (65 atoms): 392 to 3,101 s each on 16 vCPUs (AMD EPYC, Intel Xeon).", "r²SCAN+rVV10 single point of a clean slab, with the search for lower states, in the DFT code (64 atoms): 817 s on 16 vCPUs (AMD EPYC 9755).", "r²SCAN+rVV10 states of a free atom in the DFT code (1 atoms): 31 s on 8 vCPUs (AMD EPYC).", "r²SCAN+rVV10 single points for the adatom's vibrations in the DFT code, 2 runs (65 atoms): 502 to 561 s each on 16 vCPUs (Intel Xeon).", "PBEsol relaxation of a bulk metal in the DFT code (1 atoms): 7 s on 8 vCPUs (AMD EPYC).", "PBEsol relaxation of a clean slab, 2 runs (64 atoms): 80 to 748 s each on 16 vCPUs (Intel Xeon).", "PBEsol single point of a clean slab, with the search for lower states, in the DFT code (64 atoms): 280 s on 16 vCPUs (AMD EPYC).", "PBEsol states of a free atom in the DFT code (1 atoms): 13 s on 8 vCPUs (AMD EPYC).", "PBEsol points that settle a minimum, and its search for lower states, in the DFT code, 3 runs (65 atoms): 270 to 642 s each on 16 vCPUs (AMD EPYC, Intel Xeon).", "PBEsol points that settle a saddle, and its search for lower states, in the DFT code, 3 runs (65 atoms): 275 to 1,229 s each on 16 vCPUs (AMD EPYC, Intel Xeon).", "RPBE relaxation of a bulk metal in the DFT code (1 atoms): 7 s on 8 vCPUs (AMD EPYC).", "RPBE relaxation of a clean slab, 2 runs (64 atoms): 30 to 313 s each on 16 vCPUs (Intel Xeon).", "RPBE single point of a clean slab, with the search for lower states, in the DFT code (64 atoms): 246 s on 16 vCPUs (Intel Xeon).", "RPBE states of a free atom in the DFT code (1 atoms): 13 s on 8 vCPUs (AMD EPYC).", "RPBE points that settle a minimum, and its search for lower states, in the DFT code, 3 runs (65 atoms): 210 to 276 s each on 16 vCPUs (AMD EPYC).", "RPBE points that settle a saddle, and its search for lower states, in the DFT code, 3 runs (65 atoms): 338 to 811 s each on 16 vCPUs (Intel Xeon)."]}